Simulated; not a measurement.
{"formula": "LaPt2GaSi", "space_group": "P4/nmm", "property": "relaxed structure and formation energy", "method": {"name": "r²SCAN", "program": "our DFT code", "known_error": "On alloys and other crystals with few anions or none in our tests, it missed measured formation enthalpies by 0.05 eV per atom and volumes by 1.5% on average. Its competing phases and elements may have used any of our builds. Put on one zero, their energies agreed within 0.13 meV per atom in nine of ten, but about one magnetic run in fifty ended in another state."}, "notes": ["A learned potential took the relaxation's first steps, and DFT finished it. No distortion of lower symmetry was looked for, except any that an order of spins or orbitals brings, so the crystal may be unstable against one.", "The values with spin–orbit coupling rest on a further run, with no atom moved. All the others leave it out. In our tests on six compounds, our DFT code and VASP differed by 0.01 eV per atom on average in the coupling's effect on the formation energy.", "The hull is built from a list of measured and predicted phases of these elements, in the same method. Most of those were relaxed by a learned potential and then loosely by DFT, which in a few left the potential's cell as it was.", "In our tests the cohesive energies of 22 transition metals missed by 0.4 eV per atom on average, and a compound carries its elements' errors in proportion.", "The states at the Fermi level are averaged over about 0.1 eV.", "A label such as Pt1 counts that element's sites, in the structure's order.", "The formation energy is relative to double hcp La, fcc Pt, α-Ga and diamond Si."], "caution": "Some of these results are doubtful; see the notes after them.", "structure": {"origin_choice": 2, "cell": {"a": 4.333, "c": 10.081}, "sites": [["La", "2c", 0.25, 0.25, 0.259], ["Pt", "2a", 0.75, 0.25, 0], ["Pt", "2c", 0.25, 0.25, 0.6131], ["Ga", "2c", 0.25, 0.25, 0.8673], ["Si", "2b", 0.75, 0.25, 0.5]], "relaxed_in": "r²SCAN", "before_relaxation": {"source": "a calculated one from the Open Quantum Materials Database", "space_group": "P4/nmm", "origin_choice": 2, "cell": {"a": 4.359, "c": 10.098}, "sites": [["La", "2c", 0.25, 0.25, 0.2591], ["Pt", "2a", 0.75, 0.25, 0], ["Pt", "2c", 0.25, 0.25, 0.6131], ["Ga", "2c", 0.25, 0.25, 0.8662], ["Si", "2b", 0.75, 0.25, 0.5]]}}, "values": {"formation_energy_eV_per_atom": -1.122, "energy_above_hull_meV_per_atom": 31, "cohesive_energy_eV_per_atom": 5.68, "band_gap_eV": 0.0, "states_at_fermi_level_per_eV_per_atom": 0.5, "unenhanced_sommerfeld_coefficient_mJ_per_K2_per_mol_of_atoms": 1.18, "density_g_per_cm3": 11.0, "volume_Å3_per_atom": 18.93, "magnetic_order": "none", "formation_energy_with_spin_orbit_eV_per_atom": -1.109, "band_gap_with_spin_orbit_eV": 0.0, "states_at_fermi_level_with_spin_orbit_per_eV_per_atom": 0.49, "dimensions_of_bonding": 3, "is_polar": false, "nearest_neighbours_Å": {"Pt–Si": 2.45, "Pt–Ga": 2.55, "La–Si": 3.26}, "neighbours": {"La": "4 Si at 3.26 Å, 4 Ga at 3.32 Å and 8 Pt (4 at 3.32 and 4 at 3.39 Å)", "Pt1": "4 Ga at 2.55 Å, 4 Pt at 3.06 Å and 4 La at 3.39 Å [distorted cuboctahedron]", "Pt2": "4 Si at 2.45 Å, 1 Ga at 2.56 Å and 4 La at 3.32 Å", "Ga": "5 Pt (4 at 2.55 and 1 at 2.56 Å) and 4 La at 3.32 Å", "Si": "4 Pt at 2.45 Å, 4 Si at 3.06 Å and 4 La at 3.26 Å"}, "lowest_mixture_of_other_formulas": [{"formula": "La2Pt4GaSi3", "space_group": "P-4m2", "share_of_atoms": 0.667, "formation_energy_eV_per_atom": -1.169, "structure_is_from": "Alexandria"}, {"formula": "LaPt2Ga2", "space_group": "P4/nmm", "share_of_atoms": 0.333, "formation_energy_eV_per_atom": -1.074, "structure_is_by_analogy": true}], "energy_above_that_mixture_meV_per_atom": 15}, "notes_on_the_results": {"notes": ["In a separate calculation of its elastic constants at 0 K, a strain lowered the structure's energy, so it came out mechanically unstable. These values are for it undistorted.", "The crystal lies 31 meV per atom above another structure of this formula, one from OQMD in space group P4/nmm too but with its atoms arranged differently. That structure has a formation energy of −1.153 eV per atom and 18.9 Å³ per atom, and is listed with 10 atoms in its primitive cell. On its own mesh of k-points, that structure's gap is zero in r²SCAN.", "No lower state came from starting with parallel or opposed spins. The first, coarse run had moments, which died in the relaxation."]}, "run_times": {"relaxation_and_ground_state": ["The learned potential PET-MAD, first guess at the structure, which DFT may not use (10 atoms): 13 s on 4 vCPUs (Intel Xeon).", "Our DFT code, r²SCAN single point, 9 runs (10 atoms): from 8 s (192 k-points, light settings) to 23 s (192 k-points, spin-polarised, light settings) on 4 vCPUs, summing to 1.9 min.", "Our DFT code, r²SCAN single point, 3 runs (20 atoms, spin-polarised, light settings): from 13 s (98 k-points) to 20 s (100 k-points) on 16 vCPUs, summing to 47 s.", "Our DFT code, r²SCAN relaxation, 3 runs (10 atoms): from 9 s (486 k-points, 5 steps) to 15 s (196 k-points, spin-polarised, 6 steps) on 16 vCPUs (AMD EPYC), summing to 39 s.", "Our DFT code, r²SCAN single point with band energies (10 atoms, 256 k-points, bands at 126 k-points): 12 s on 16 vCPUs (AMD EPYC).", "Our DFT code, r²SCAN single point with density of states (10 atoms, 147 k-points, 1,176-point k-mesh for the density of states): 27 s on 4 vCPUs (Intel Xeon).", "Our DFT code, r²SCAN+SOC single point with density of states (10 atoms, 147 k-points, 1,176-point k-mesh for the density of states): 28 s on 16 vCPUs (AMD EPYC).", "Together these used 44 vCPU-minutes."]}}